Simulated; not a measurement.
{"formula": "BiScO4", "space_group": "P2/c", "property": "Seebeck coefficient against doping and temperature", "of": {"carriers": "electrons"}, "method": {"name": "Boltzmann equation at a constant relaxation time, on r²SCAN's bands with spin–orbit coupling", "program": "The DFT code and BoltzTraP2 26.3.1", "known_error": "In our only tests with gaps over 1 eV in r²SCAN, on three oxides and TiCoSb, whose gaps reach 2.2 eV, it fell short of all 14 measured coefficients, typically by a third."}, "notes": ["BoltzTraP2 interpolated the bands from 299 k-points that symmetry leaves distinct, and misses further points near the edges by about 1 meV.", "Each mass is that of one parabolic band with as many electrons and the same conductivity or Seebeck coefficient.", "The values without an axis are for grains of all orientations side by side. In so low a symmetry the axes are the conductivity's principal ones, which are found anew at each doping and temperature.", "While one sign of carrier conducts, the coefficient depends on how the relaxation time changes with energy, and not on its length. The second set of values has scattering in proportion to the density of states, which in doped crystals missed measurements by more, nearly always falling short, and sometimes had the wrong sign.", "Doping only moves the Fermi level in the static crystal's bands, which is crude at 10²¹ per cm³. Phonon drag and polarons are left out, and whether the crystal can be so doped or so heated isn't calculated.", "The remaining notes are on the crystal's structure and ground state.", "The gap in r²SCAN is typically 20 to 30% too narrow, by our tests."], "caution": "Some of these results are doubtful; see the notes after them.", "structure": {"cell": {"a": 4.903, "b": 5.804, "c": 5.324, "beta": 91.31}, "sites": [["Bi", "2e", 0, 0.1751, 0.25], ["Sc", "2f", 0.5, 0.6643, 0.25], ["O", "4g", 0.2291, 0.1057, 0.9253], ["O", "4g", 0.2723, 0.3964, 0.4205]], "relaxed_in": "r²SCAN", "starting_structure": "a calculated one from the Open Quantum Materials Database"}, "values": {"net_doping_per_cm3": [1e+18, 1e+19, 1e+20, 1e+21], "seebeck_coefficient_microvolt_per_K": {"300 K": [-390, -202, -76, -36], "600 K": [-505, -311, -156, -70], "900 K": [-590, -395, -220, -99]}, "seebeck_coefficient_with_scattering_by_density_of_states_microvolt_per_K": {"300 K": [-334, -150, -15, -9], "600 K": [-423, -228, -60, -15], "900 K": [-485, -288, -108, -21]}, "seebeck_coefficient_by_axis_microvolt_per_K": {"best conducting": {"300 K": [-392, -204, -78, -38], "600 K": [-506, -313, -156, -72], "900 K": [-596, -400, -225, -99]}, "second": {"300 K": [-391, -203, -79, -36], "600 K": [-508, -315, -161, -69], "900 K": [-591, -396, -220, -98]}, "third": {"300 K": [-386, -198, -69, -34], "600 K": [-493, -299, -142, -69], "900 K": [-576, -380, -207, -102]}}, "conductivity_over_relaxation_time_1e18_per_ohm_m_s": {"300 K": [0.063, 0.61, 5.2, 33], "600 K": [0.055, 0.54, 4.7, 32], "900 K": [0.046, 0.46, 4.2, 30]}, "conductivity_over_relaxation_time_by_axis_1e18_per_ohm_m_s": {"best conducting": {"300 K": [0.077, 0.75, 6.6, 44], "600 K": [0.068, 0.67, 5.9, 42], "900 K": [0.058, 0.57, 5.3, 40]}, "second": {"300 K": [0.076, 0.74, 6.4, 41], "600 K": [0.067, 0.66, 5.9, 40], "900 K": [0.057, 0.57, 5.2, 37]}, "third": {"300 K": [0.036, 0.35, 2.7, 14], "600 K": [0.03, 0.29, 2.4, 13], "900 K": [0.023, 0.23, 2.0, 13]}}, "undoped_seebeck_coefficient_microvolt_per_K": {"900 K": -746}, "undoped_seebeck_coefficient_with_scattering_by_density_of_states_microvolt_per_K": {"900 K": -851}, "undoped_seebeck_coefficient_by_axis_microvolt_per_K": {"best conducting": {"900 K": -781}, "second": {"900 K": -803}, "third": {"900 K": -544}}, "undoped_conductivity_over_relaxation_time_1e18_per_ohm_m_s": {"900 K": 0.00069}, "undoped_conductivity_over_relaxation_time_by_axis_1e18_per_ohm_m_s": {"best conducting": {"900 K": 0.00084}, "second": {"900 K": 0.00083}, "third": {"900 K": 0.00039}}, "undoped_carriers_of_each_sign_per_cm3": {"900 K": 1.3e+16}, "fermi_level_above_the_conduction_band_bottom_eV": {"300 K": [-0.05, 0.02, 0.15, 0.39], "600 K": [-0.17, -0.04, 0.12, 0.38], "900 K": [-0.32, -0.14, 0.07, 0.36]}, "conductivity_mass_in_electron_masses": {"300 K": [0.45, 0.46, 0.54, 0.86], "600 K": [0.51, 0.52, 0.59, 0.89], "900 K": [0.61, 0.62, 0.67, 0.94]}, "seebeck_mass_in_electron_masses": {"300 K": [0.45, 0.45, 0.57, 1.2], "600 K": [0.55, 0.56, 0.69, 1.2], "900 K": [0.71, 0.72, 0.82, 1.2]}, "highest_power_factor_over_relaxation_time_1e10_W_per_m_K2_s": {"300 K": 4.8, "600 K": 16, "900 K": 30}, "doping_at_that_power_factor_per_cm3": {"300 K": 4e+20, "600 K": 6e+20, "900 K": 7e+20}, "seebeck_coefficient_at_that_power_factor_microvolt_per_K": {"300 K": -53, "600 K": -87, "900 K": -117}, "with_a_coefficient_of_at_least_100_microvolt_per_K": {"highest_power_factor_over_relaxation_time_1e10_W_per_m_K2_s": {"300 K": 2.9, "600 K": 16}, "doping_at_that_power_factor_per_cm3": {"300 K": 3e+19, "600 K": 4e+20}, "seebeck_coefficient_at_that_power_factor_microvolt_per_K": {"300 K": -120, "600 K": -101}}, "gap_of_these_bands_eV": 1.6}, "ground_state": {"method": "r²SCAN", "program": "dft", "energy_above_hull_meV_per_atom": 23, "magnetic_order": "none"}, "notes_on_the_results": {"notes": ["The bands have a gap of 1.60 eV, against a gap of 1.56 eV without spin–orbit coupling.", "Within 0.3 eV of their bottom, the conduction bands have minima at Γ (one valley) and at the zone-boundary point k = (0.5, 0.5, 0) (one valley, 0.19 eV higher). Here k is in the reciprocal axes of the conventional cell. Valleys with a barrier of under 15 meV between them count as one.", "The undoped values hang on the gap, and the coefficient above all on the assumption that electrons and holes have the same relaxation time. At 900 K they hold only for a perfect crystal, since a real one's defects can outnumber so few carriers. At 900 K the coefficient can be tens of μV/K off, since the sums count no state over 18 kT from the Fermi level. At 300 and 600 K the gap is too wide for the sums to give them.", "The highest power factor is sought among the dopings of 10¹⁷ to 10²¹ per cm³ that give the coefficient the carriers' own sign, and leave the Fermi level within 0.5 eV of the gap. At 300 and 600 K its coefficient is under 100 μV/K in size, so the carriers' own conduction of heat would leave a poor thermoelectric."]}, "run_times": {"this_property": ["r²SCAN+SOC single point with band energies, 3 runs (12 atoms, 60 k-points): from 12 s (bands at 47 k-points) to 22 s (bands at 202 k-points) on 16 vCPUs (AMD EPYC), summing to 50 s.", "BoltzTraP2, band interpolation and Boltzmann transport (12 atoms, 12 bands, 299 irreducible k-points): 8 s on 4 vCPUs (AMD EPYC).", "BoltzTraP2, band interpolation and search for valleys (12 atoms, 12 bands, 299 irreducible k-points): 4 s on 4 vCPUs (AMD EPYC).", "Together these used 14 vCPU-minutes."]}}